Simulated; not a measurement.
{"formula": "Y2Hf2N3", "space_group": "C2/m", "property": "orbital make-up of the electronic states", "method": {"name": "r²SCAN, with Löwdin's projections of the states", "program": "our DFT code", "known_error": "In our tests on 61 crystals, our DFT code and VASP agreed within 0.05 eV on a centre and 1 point on a share nine times in ten, but another choice of orbitals often changes a share by 10 to 60% of itself, and typically moves a centre by 0.1 eV, or by 0.3 for an early metal's d and 0.7 for a metal's p."}, "notes": ["Our DFT code projects the states on free atoms' orbitals, made orthogonal by Löwdin's method, and our own script averages over energy, so counts and shares are approximate.", "A shell's centre is the mean energy of the middle 80% of its filled states, over all its element's atoms, and its marks are the means around their 10% and 90% points. Its count includes its share of the bonds, so a formally empty shell has one too.", "What a shell has below the lowest energy that is counted, as in the 2s bands of N, O and F, is left out, so its count can be short.", "Energies are from the Fermi level, and states are counted down to −12 eV. A shell may have gaps between its marks, so its centre is a mean and needn't be a level. Weight in a distant band can pull a mark far out, and the centre too.", "Densities of states are of both spins, and are converged to about 5%, except beside narrow peaks and in dips. Those at the Fermi level are averaged over about 0.1 eV, so beside a steep edge they take in its tail.", "The rest of the states lies in shells that aren't named, such as most elements' outer s, or in no orbital, as between the atoms. Most metals' empty p shells aren't projected on, so their neighbours' counts and shares take in part of that weight.", "The d shell of Y is wide enough to take in part of the neighbours' states, so its weight in the filled states and at the Fermi level can be too high.", "These states are calculated without spin–orbit coupling, which would split Hf 5d."], "structure": {"cell": {"a": 11.476, "b": 3.37, "c": 5.707, "beta": 106.08}, "sites": [["Y", "4i", 0.3819, 0, 0.1521], ["Hf", "4i", 0.1407, 0, 0.348], ["N", "2a", 0, 0, 0], ["N", "4i", 0.2521, 0, 0.7378]], "relaxed_in": "r²SCAN", "starting_structure": "a calculated one from the Alexandria database"}, "values": {"filled_shells": {"Y 4d": {"electrons_per_atom": 1.8, "centre_eV": -2.75, "lower_mark_eV": -5.6, "upper_mark_eV": -0.4}, "Hf 5d": {"electrons_per_atom": 2.4, "centre_eV": -3.08, "lower_mark_eV": -5.7, "upper_mark_eV": -0.4}, "N 2p": {"electrons_per_atom": 4.1, "centre_eV": -4.52, "lower_mark_eV": -5.9, "upper_mark_eV": -3.4}}, "states_at_the_fermi_level_per_eV_per_atom": 0.29, "mean_states_per_eV_per_atom_in_ranges_from_the_fermi_level": {"−1.5 to 0 eV": 0.39, "−0.3 to 0 eV": 0.35, "0 to 0.3 eV": 0.27, "0 to 1.5 eV": 0.35}, "shares_at_the_fermi_level_percent": {"Hf 5d": 50, "Y 4d": 37, "N 2p": 7, "the rest": 6}, "states_at_the_fermi_level_per_eV_per_atom_of_its_element": {"Y 4d": 0.38, "Hf 5d": 0.51, "N 2p": 0.05}}, "ground_state": {"method": "r²SCAN", "program": "our DFT code", "energy_above_hull_meV_per_atom": 45, "magnetic_order": "none"}, "notes_on_the_results": {"notes": ["Within 1.5 eV of the Fermi level the density of states, per eV and atom and averaged over about 0.1 eV, is highest (0.50) at −0.75 eV. Within 1.5 eV of the Fermi level it is lowest (0.26) at +0.10 eV."]}, "run_times": {"this_property": ["Our DFT code, r²SCAN single point with density of states (7 atoms, 847 k-points, 4,800-point k-mesh for the density of states): 39 s on 16 vCPUs (AMD EPYC)."]}}